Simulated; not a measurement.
{"series": "CF3CO* → CCF3* + O*, on the clean faces of conductors", "what_changes": "the face", "about": "These values are gathered from the members' own records, and the series may have further members that aren't given here. A pair of members is compared in the methods that have both. The methods disagree on it if two put it in opposite orders, each by more than any stated margin, and it's otherwise too close to tell if one is within that margin. Signs are counted likewise. A percentage is null where the mean size is within the margin. Agreement between methods doesn't show that they're right.", "quantities": [{"quantity": "the reaction's energy, in eV", "methods_and_checks": ["Plane-wave PAW DFT. rev-vdW-DF2 made the structures and vibrations, from starts that learned potentials proposed, and r²SCAN+rVV10, optB88-vdW and RPBE are single points on those structures. optB88-vdW is close kin to rev-vdW-DF2, so their agreement shows little, and RPBE has no dispersion, so it binds large fragments too weakly. A star marks what is adsorbed. Each fragment is alone in its cell on a clean face, where a film that grows is crowded and rough. Energies are electronic, with no zero-point energy unless they say so. Against 9 binding energies of H, O and small molecules on Ru, Rh and Ir, derived from measurements, the mean absolute error was 0.33 eV (29% of the mean size) in rev-vdW-DF2, 0.49 (43%) in r²SCAN+rVV10, 0.33 (29%) in optB88-vdW and 0.29 (25%) in RPBE. In rev-vdW-DF2, all of them were too strong. RPBE's error is mostly that of NH₃ and two alkanes, which it binds too weakly or not at all. In rev-vdW-DF2, 7 differences between them of over 0.2 eV (0.61 on average) were 25% off, and 100% had the right sign. So rev-vdW-DF2 missed our pass mark (0.2 eV and 25%, with differences under 50% off and 85% right in sign). Trends between faces are barely tested. No measured case had a halogen, a precursor or a large ligand, or was on Mo or a compound."], "members": [{"member": "Ir(100)", "rev-vdW-DF2": -0.25, "r²SCAN+rVV10": -0.3, "optB88-vdW": -0.22, "RPBE": -0.25}, {"member": "Ir(111)", "rev-vdW-DF2": -0.44, "r²SCAN+rVV10": -0.5, "optB88-vdW": -0.38, "RPBE": -0.24}, {"member": "Rh(100)", "rev-vdW-DF2": -0.23, "r²SCAN+rVV10": -0.32, "optB88-vdW": -0.18, "RPBE": -0.13}], "agreement": {"margin": 0.05, "all methods but RPBE": {"on_each_member's_sign": {"agree": 3, "disagree": 0}, "on_each_pair's_order": {"agree": 2, "disagree": 0, "too_close_to_tell": 1}}, "all methods": {"on_each_member's_sign": {"agree": 3, "disagree": 0}, "on_each_pair's_order": {"agree": 1, "disagree": 0, "too_close_to_tell": 2}}, "r²SCAN+rVV10 against rev-vdW-DF2": {"on_each_member's_sign": {"agree": 3, "disagree": 0}, "on_each_pair's_order": {"agree": 2, "disagree": 0, "too_close_to_tell": 1}, "mean_difference": -0.0667, "mean_absolute_difference_as_percent_of_the_mean_size": 21.7, "mean_absolute_difference_in_changes_between_members_as_percent_of_their_mean_size": 19.0}, "optB88-vdW against rev-vdW-DF2": {"on_each_member's_sign": {"agree": 3, "disagree": 0}, "on_each_pair's_order": {"agree": 2, "disagree": 0, "too_close_to_tell": 1}, "mean_difference": 0.0467, "mean_absolute_difference_as_percent_of_the_mean_size": 15.2, "mean_absolute_difference_in_changes_between_members_as_percent_of_their_mean_size": 14.3}, "RPBE against rev-vdW-DF2": {"on_each_member's_sign": {"agree": 3, "disagree": 0}, "on_each_pair's_order": {"agree": 1, "disagree": 0, "too_close_to_tell": 2}, "mean_difference": 0.1, "mean_absolute_difference_as_percent_of_the_mean_size": 32.6, "mean_absolute_difference_in_changes_between_members_as_percent_of_their_mean_size": 95.2}}}, {"quantity": "the barrier, as the rise from the reactants to the highest of them, the top and the products, in eV", "methods_and_checks": ["Plane-wave PAW DFT. rev-vdW-DF2 made the structures and vibrations, from starts that learned potentials proposed, and r²SCAN+rVV10, optB88-vdW and RPBE are single points on those structures. optB88-vdW is close kin to rev-vdW-DF2, so their agreement shows little, and RPBE has no dispersion, so it binds large fragments too weakly. A star marks what is adsorbed. Each fragment is alone in its cell on a clean face, where a film that grows is crowded and rough. Energies are electronic, with no zero-point energy unless they say so. Against 15 barriers of small molecules on Ru, Rh, Ir and NiAl, derived from measurements (three are those of functionals that match molecular beams, one of them RPBE), the mean absolute error was 0.41 eV (46% of the mean size) in rev-vdW-DF2, 0.50 (55%) in r²SCAN+rVV10, 0.35 (39%) in optB88-vdW and 0.16 (18%) in RPBE. On average rev-vdW-DF2 put the 7 from the gas 0.56 eV (77%) too low, the 5 splittings on the surface 0.29 eV (31%) too low and the 3 recombinations 0.28 eV (22%) too high. In rev-vdW-DF2, 29 differences between them of over 0.2 eV (0.87 on average) were 58% off, and 86% had the right sign. So rev-vdW-DF2 missed our pass mark (0.2 eV and 25%, with differences under 50% off and 85% right in sign). RPBE met it. Trends between faces are barely tested. No measured case had a halogen, a precursor or a large ligand, or was on Mo or a silicide."], "members": [{"member": "Ir(100)", "rev-vdW-DF2": 0.63, "r²SCAN+rVV10": 0.69, "optB88-vdW": 0.6, "RPBE": 0.62}, {"member": "Ir(111)", "rev-vdW-DF2": 1.4, "r²SCAN+rVV10": 1.47, "optB88-vdW": 1.46, "RPBE": 1.62}, {"member": "Rh(100)", "rev-vdW-DF2": 1.03, "r²SCAN+rVV10": 1.11, "optB88-vdW": 1.01, "RPBE": 1.02}], "agreement": {"margin": 0.05, "all methods but RPBE": {"on_each_member's_sign": {"agree": 3, "disagree": 0}, "on_each_pair's_order": {"agree": 3, "disagree": 0}}, "all methods": {"on_each_member's_sign": {"agree": 3, "disagree": 0}, "on_each_pair's_order": {"agree": 3, "disagree": 0}}, "r²SCAN+rVV10 against rev-vdW-DF2": {"on_each_member's_sign": {"agree": 3, "disagree": 0}, "on_each_pair's_order": {"agree": 3, "disagree": 0}, "mean_difference": 0.07, "mean_absolute_difference_as_percent_of_the_mean_size": 6.9, "mean_absolute_difference_in_changes_between_members_as_percent_of_their_mean_size": 2.6}, "optB88-vdW against rev-vdW-DF2": {"on_each_member's_sign": {"agree": 3, "disagree": 0}, "on_each_pair's_order": {"agree": 3, "disagree": 0}, "mean_difference": 0.00333, "mean_absolute_difference_as_percent_of_the_mean_size": 3.6, "mean_absolute_difference_in_changes_between_members_as_percent_of_their_mean_size": 11.7}, "RPBE against rev-vdW-DF2": {"on_each_member's_sign": {"agree": 3, "disagree": 0}, "on_each_pair's_order": {"agree": 3, "disagree": 0}, "mean_difference": 0.0667, "mean_absolute_difference_as_percent_of_the_mean_size": 7.8, "mean_absolute_difference_in_changes_between_members_as_percent_of_their_mean_size": 29.9}}}]}